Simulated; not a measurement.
{"formula": "TiNiSn", "space_group": "F-43m", "property": "the elastic constants, and the bulk, shear and Young's moduli", "method": {"name": "small strains, starting from the crystal as relaxed in r²SCAN+D3", "program": "our DFT code", "run_in": "r²SCAN+D3", "as_run": ["Our DFT code strained the relaxed crystal, in r²SCAN+D3."], "in_general": "The cell is strained slightly along each independent direction, its atoms are relaxed, and the elastic constants are read from the stresses, in the ground state's own method and magnetic order. The moduli are Hill's means for a dense polycrystal at 0 K. They say how a perfect crystal gives at first, and nothing of when it yields or breaks. Our DFT code, VASP or ABINIT gives the forces and stresses, and our own scripts fit the constants to them. Outside our DFT code they also relax the atoms, and they correct VASP's stress for its cutoff."}, "notes": ["Our DFT code strained the relaxed crystal, in r²SCAN+D3."], "structure": {"cell": {"a": 5.874}, "sites": [["Ti", "4a", 0, 0, 0], ["Ni", "4c", 0.25, 0.25, 0.25], ["Sn", "4b", 0.5, 0.5, 0.5]], "relaxed_in": "r²SCAN+D3", "starting_structure": "a calculated one from the Materials Project"}, "values": {"bulk_modulus_in_GPa": 142, "shear_modulus_in_GPa": 79, "Young's_modulus_in_GPa": 201}, "notes_on_the_results": {"notes": ["Elastic constants in GPa (atoms relaxed under strains of about 1%): C₁₁ = 257, C₁₂ = 85.2, C₄₄ = 75.3.", "A polycrystal, by Hill's mean: bulk modulus 142 GPa, shear modulus 79.3 GPa, Young's modulus 201 GPa, Poisson's ratio 0.27."]}, "run_times": {"this_calculation": ["Our DFT code, r²SCAN+D3 relaxation in a fixed cell for the elastic constants, 2 runs (3 atoms, 1,024 k-points, 5 steps): 64 to 67 s each on 4 vCPUs (AMD EPYC)."]}}